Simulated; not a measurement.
{"fragment": "SiH3", "formula": "SiH3", "covered_by": "PF3*, 7 in the cell, or 4.4 a nm²", "face": "MnP-type RhSi(011)", "about": "Part of a network of reactions for the thermal atomic layer deposition of RhSi on itself. The slab was cut from the crystal at rev-vdW-DF2's lattice (a = 5.570, b = 3.107, c = 6.393 Å), and is 7.0 Å thick, with its lowest 50% of atoms held and Si outermost. In rev-vdW-DF2 it had the lowest surface energy of 38 endings of 9 low-index faces that aren't polar, each in its smallest cell, at chemical potentials midway between those of the film's equilibria with its two neighbouring solids. In rev-vdW-DF2's tests of this slab with Cl, CO and an adatom, a finer k-mesh than the energies' moved an energy of adsorption by up to 0.02 eV (1.2%), and more held layers by 0.05 eV (3.8%), where the percentages are of those energies' mean size. The film is taken to be this form of the crystal, though it may grow in another, or be amorphous.", "method": "Plane-wave PAW DFT in our DFT code. rev-vdW-DF2 made the structures and vibrations, from starts that learned potentials proposed, and r²SCAN+rVV10, optB88-vdW and RPBE are single points on those structures. optB88-vdW is close kin to rev-vdW-DF2, so their agreement shows little. RPBE has no dispersion, so it binds large fragments too weakly, to the slab and to each other. A star marks what is adsorbed. Energies are electronic, with no zero-point energy unless they say so. PET-MAD ran with D3 dispersion. The slab is Rh48Si48, with its lowest 48 atoms held, in a cell of 1.58 nm² by 22.5 Å, with a dipole correction. Its k-mesh is 2×2 shifted for structures and 2×2 shifted for energies, which are extrapolated from a Gaussian smearing of 0.2 eV. Each energy had a search for lower electronic states. rev-vdW-DF2's also tested for a magnet, and the other methods have spin only where it found one. In a bond or a structure the slab's atoms are marked (s) and the layer's (l), and z is from the slab's highest atom under the layer alone. Atoms count as bonded within 1.22 times the sum of their covalent radii plus 0.1 Å, and hollows of different stacking aren't told apart. Wavenumbers are with the slab held still, so by the reduced mass the stretch of a bond to one of its atoms is too low, by up to about half where that atom is much the lighter. The layer is held still too, so the stretch of a heavy atom's bond to one of its light atoms can be several times too low. The layer's copies are spectators, and whatever the equation names is added to them. Every structure has that same count, which stay whole on the slab but are arranged anew, and its energy is taken against the layer alone, as its own search arranged it, which needn't be the lowest way. What is added can squeeze the spectators into the rest of a small cell, which can cost more than on a wide face at this coverage. Only a metal atom that is added, bare or in a complex, may bond to spectators, and not if one of its ligands is their like. Any other bond to one counts as another species, and so as another step. Whether such a layer would form, or last at a process's temperature, isn't tested here.", "the_layer_alone_in_rev-vdW-DF2": {"copies_by_their_bonds": {"P to 1 Rh": 7}}, "known_errors": ["Against 9 binding energies of H, O and small molecules on Ru, Rh and Ir, derived from measurements, the mean absolute error was 0.33 eV (29% of the mean size) in rev-vdW-DF2, 0.49 (43%) in r²SCAN+rVV10, 0.33 (29%) in optB88-vdW and 0.29 (25%) in RPBE. In rev-vdW-DF2, all of them were too strong. RPBE's error is mostly that of NH₃ and two alkanes, which it binds too weakly or not at all. In rev-vdW-DF2, 7 differences between them of over 0.2 eV (0.61 on average) were 25% off, and 100% had the right sign. So rev-vdW-DF2 missed our pass mark (0.2 eV and 25%, with differences under 50% off and 85% right in sign). Trends between faces are barely tested. No measured case had a halogen, a precursor or a large ligand, or was on Mo or a compound.", "That check is of clean faces. Among spectators only two values were checked, water's binding among O on Ru and CO's barrier to burning among O on Rh (with 0.44 of a layer, against the measured 0.5), and the mean absolute error was 0.18 eV (20% of the mean size) in rev-vdW-DF2, 0.33 (37%) in r²SCAN+rVV10, 0.18 (21%) in optB88-vdW and 0.27 (30%) in RPBE. These are too few for a pass.", "A lower arrangement may exist. A fragment that is no step's reactant has seldom had such a start.", "Of 161 random states and tops on covered faces, a search twice as long from another seed found one lower by over 0.1 eV for 29 (18%), by 1.12 eV at most, and only a higher one for 25. It found one for 1 of the 2 that had none.", "In 14 random cases with no spin in the narrower cells, VASP's r²SCAN+rVV10 gave the saddles' heights over their two ends within 0.008 eV of this program's on average (1.0% of their mean size), and 0.04 eV at worst."], "search": "The learned potential PET-MAD relaxed 64 starts, and then 32 changes to the lowest. Some were set aside, as a spectator broke up (7 starts); it broke up (2 starts). Another learned potential relaxed the lowest again. DFT relaxed 5 of the proposed structures.", "reaction": "SiH4(g) → SiH3* + 0.5 H2(g)", "its_energy_eV": {"covered": {"rev-vdW-DF2": -0.41, "r²SCAN+rVV10": -0.61, "optB88-vdW": -0.34, "RPBE": 0.46, "range": "1.07 eV, 235% of their mean size (0.27 eV without RPBE)", "signs": "differ, but only by RPBE's"}, "clean": {"rev-vdW-DF2": -1.14, "r²SCAN+rVV10": -1.26, "optB88-vdW": -1.03, "RPBE": -0.59}}, "rise_from_the_clean_face_eV": {"rev-vdW-DF2": 0.73, "r²SCAN+rVV10": 0.65, "optB88-vdW": 0.69, "RPBE": 1.04, "range": "0.39 eV, 50% of their mean size (0.08 eV without RPBE)", "signs": "agree"}, "in_rev-vdW-DF2": {"bonded": "Si to 1 Rh and 1 Si; H to 1 Si", "bonded_on_the_clean_face": "Si to 2 Rh; H to 1 Rh", "bonds_to_the_slab_Å": {"Si1–Rh(s)": [2.32], "Si1–Si(s)": [2.64], "H4–Si(s)": [1.69]}, "own_bonds_Å": {"Si1–H2": 1.49, "Si1–H3": 1.5, "Si1–H4": 1.68}, "bader_charge_e": 0.1, "bader_charges_e": {"Si1": 2.0, "H2": -0.61, "H3": -0.61, "H4": -0.68}, "work_function_eV": {"the_layer_alone": 5.37, "with_it": 5.27}, "wavenumbers_cm-1": "127 204 312 450 480 619 801 918 1265 1408 2132 2200", "to_the_nearest_spectators_Å": ["H3–F(l) 2.87", "H3–F(l) 2.90", "Si1–F(l) 2.96"], "structure_Å": "Si1 0.00 0.00 1.68; H2 1.18 -0.41 2.48; H3 -1.19 0.06 2.59; H4 0.23 1.66 1.70; Rh(s) -0.25 -0.25 -0.62; Si(s) 0.01 2.10 0.08; F(l) -3.76 1.34 2.59; F(l) -3.65 -1.44 2.90; F(l) 0.08 -2.84 2.52"}, "doubts": ["Some of these results are doubtful; see the notes after them."], "notes_on_the_results": {"doubts": ["In rev-vdW-DF2 1 of 5 starts of SiH3* on the clean face didn't stay as they were. The lowest of those became SiH2* + H*, 0.12 eV below the given state, which may be short-lived."]}, "run_times": ["a search for a fragment's layers with the learned potential PET-MAD (144 atoms): 4,945 s on 16 vCPUs (AMD EPYC).", "anneals by molecular dynamics, and relaxations with a learned potential, and not DFT (124 atoms): 67 s on one shared H100.", "relaxations with a learned potential, and not DFT, 2 runs (124 to 128 atoms): 1 s each on one shared H100.", "rev-vdW-DF2 relaxation of a slab in our DFT code, 9 runs (124 to 128 atoms): 103 to 338 s each on 16 vCPUs (AMD EPYC, Intel Xeon).", "rev-vdW-DF2 single point on a slab in our DFT code, with a search for lower electronic states, 5 runs (124 to 128 atoms): 65 to 423 s each on 16 vCPUs (AMD EPYC, Intel Xeon).", "a search for a fragment's poses with the learned potential PET-MAD (100 atoms): 201 s on 16 vCPUs (Intel Xeon).", "a search for a fragment's poses among spectators with the learned potential PET-MAD (128 atoms): 444 s on 16 vCPUs (AMD EPYC).", "r²SCAN+rVV10 single point on a slab in our DFT code, with a search for lower electronic states, 2 runs (124 to 128 atoms): 131 to 308 s each on 16 vCPUs (AMD EPYC, Intel Xeon).", "optB88-vdW single point on a slab in our DFT code, with a search for lower electronic states, 2 runs (124 to 128 atoms): 32 to 46 s each on 16 vCPUs (AMD EPYC).", "RPBE single point on a slab in our DFT code, with a search for lower electronic states, 2 runs (124 to 128 atoms): 27 to 31 s each on 16 vCPUs (AMD EPYC).", "rev-vdW-DF2 force constants of an adsorbate by finite differences in our DFT code (128 atoms): 466 s on 16 vCPUs (AMD EPYC)."]}